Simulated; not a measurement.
{"property": "binding of a point defect to a dislocation", "host": "GaSb", "host_structure": "zinc-blende", "dislocation": "90° Shockley partial", "burgers_vector": "1/6⟨112⟩, 2.50 Å long", "line": "⟨110⟩", "glide_plane": "{111}", "core": "Ga core", "form": "glide set, with the double-period reconstruction", "defect": "Sb vacancy", "series": ["Substitutes for Sb, and its vacancy, at the 90° Shockley partial (Ga core; double period) in GaSb, by defect", "Sb vacancy at the dislocations of GaSb, by dislocation"], "definition": "The defect's energy in the perfect crystal less that at its best place found at the core, each over the same cell without it, so that a positive value means attraction. The defect is defined by the atoms added and removed, and may take any shape. The main value has the Fermi level at the middle of each method's own gap, and on each side the charge that HSE06 makes stable there, among those found. The cores' own bands keep their filling.", "cell": "A periodic cell of 576 atoms, 17.3 Å long along the line, has two straight dislocations of opposite sign, joined by a ribbon of intrinsic stacking fault. Each lies 21 Å from the nearest other, and the cell was strained to cancel its mean stress, except along the line. The two cores are chemically unlike, and can carry opposite charges, which shifts each one's electrostatic potential. One dislocation takes the defect.", "method": "Plane-wave PAW DFT in our DFT code, at 0 K, with no vibrations or spin–orbit coupling. Every run has a cutoff of 330 eV (the middle of its fade, and below the program's default for many elements), with our DFT code's larger frozen core for Sb, and Gaussian smearing of 0.01 eV. r²SCAN relaxed the structures, at its own lattice. The values in HSE06 and a dielectric-dependent r²SCAN hybrid (6.4% exact exchange, which is 1/ε∞ in r²SCAN) are single points on those. Each supercell's energy follows our DFT code's search for lower electronic states, magnetic ones included. The reference is a perfect supercell of 576 atoms with the same length along the line. Forces are under 0.02 eV/Å, at the k-point (¼, ¼, ¼). Charged cells have Kumagai and Oba's correction, with r²SCAN's static permittivity (a mean of 16.8), and the two cells are aligned by the potential at the atoms farthest from the cores. A charge counts only where our own test finds its carriers bound to the defect, and not spread through the cell or along a core. A carrier that only a hybrid's own relaxation would trap is missed.", "search": "At the core the learned potential PET-MAD made 64 relaxations, from unlike sites and from random leaps. At each charge of the main search another learned potential relaxed 44 starts. In 100 more in all, a neighbour had filled the vacancy. DFT relaxed 26 structures: the lowest of those and some sites picked for their strain or bonding, and at other charges its own lowest and some with a bond opened, and some for their likeness to the crystal's best. The perfect crystal was searched likewise, with 32 in DFT.", "known_errors": "This kind of calculation missed its small check against measurements. In Si, r²SCAN binds neutral O 44% and neutral B 90% more strongly than measured, and neutral Au 53% more weakly, though measurements average over sites. A weaker check of sites, mostly against images of nitride alloys, passed with 9 of 10: in eight cases in GaN, AlN and diamond (four from one experiment) r²SCAN puts the solute on the observed side of the core, as its size alone would, and in GaN it picks the dislocation that gathers more Al, but not the one that gathers more Mg. Binding energies in other hosts, and the charge levels, are unchecked. In 15 repeats, a cell with 1.8 times the atoms changed r²SCAN's binding by 0.025 eV (3%) on average, and by up to 0.08 eV (20%) for a charged dopant in GaAs. In 5, a longer line changed it by 0.016 eV (1%) on average. In 29 random cases, two searches from different seeds, one twice as wide and neither with exchanges of atoms, gave main values within 0.05 eV in 25. For a vacancy and an interstitial in SiC they differed by 0.6 and 0.7 eV (19 and 66%). In 6 cases the energy at some charge differed by over 0.1 eV, so the other charges and the levels are less sure. On 67 bindings in 14 semiconductors, r²SCAN in VASP differed by 0.024 eV (2%) on average, and at most by 0.18 eV (43%), for Cu in InP. That leaves out five in which VASP ended in another spin state, and those in which it gave no value. In 58 tests of r²SCAN, PBEsol and RPBE on small cells, these settings gave forces within 0.5% of those at 600 eV with the default cores.", "doubts": ["A charged defect's binding here includes the electrostatic potential of a charged line, which depends on the distance to the other core, and in a real crystal on its screening.", "Some of these results are doubtful; see the notes after them."], "charge": {"at_the_core": 1, "in_the_perfect_crystal": -3}, "binding_energy_eV": {"r²SCAN": 1.06, "HSE06": 1.34, "dielectric-dependent r²SCAN hybrid": 1.12}, "agreement": "All find attraction. They span 0.28 eV, or 24% of their mean size.", "by_charge": {"+3": {"r²SCAN at the core": "4 Ga at 2.92–3.56 Å from the defect's middle, 0.0 μB, but not stable while the clean core is neutral, so the core itself may hold these carriers", "r²SCAN in the perfect crystal": "4 Ga at 3.20 Å from the defect's middle, 0.0 μB, and metastable, as freeing carriers to a band gains 0.62 eV"}, "+2": {"r²SCAN at the core": "not calculated", "r²SCAN in the perfect crystal": "4 Ga at 2.55–3.08 Å from the defect's middle, 1.0 μB, and metastable, as freeing carriers to a band gains 0.44 eV"}, "+1": {"r²SCAN at the core": "2 Ga at 2.25–2.37 Å from the defect's middle, 0.0 μB", "r²SCAN in the perfect crystal": "2 Ga at 2.06–2.09 Å from the defect's middle, 0.0 μB", "binding_eV": {"r²SCAN": 1.45, "HSE06": 1.55}}, "0": {"r²SCAN at the core": "3 Ga at 1.54–2.51 Å from the defect's middle, 1.0 μB", "r²SCAN in the perfect crystal": "3 Ga at 1.54–2.30 Å from the defect's middle, 1.0 μB, and metastable, as freeing carriers to a band gains 0.28 eV"}, "−1": {"r²SCAN at the core": "3 Ga at 0.99–2.63 Å from the defect's middle, 0.0 μB", "r²SCAN in the perfect crystal": "3 Sb at 2.31–2.35 Å from the defect's middle, 0.0 μB", "binding_eV": {"r²SCAN": 0.88, "HSE06": 1.31}}, "−2": {"r²SCAN at the core": "not calculated", "r²SCAN in the perfect crystal": "3 Sb at 2.31–2.36 Å from the defect's middle, 1.0 μB"}, "−3": {"r²SCAN at the core": "changes the other dislocation's bonds, probably by passing carriers to it", "r²SCAN in the perfect crystal": "3 Sb at 2.31–2.32 Å from the defect's middle, 0.0 μB"}}, "charge_levels": {"about": "Transitions between the charges that count, in eV above the perfect crystal's valence edge, so with no shallow, hydrogen-like ones. HSE06 has only the charges that r²SCAN makes stable, or nearly so, in or near its gap, at the core or in the crystal. The core's are given only within the window in which the clean core stays neutral, as judged by the clean array's bands and by opening a bond to trap two carriers.", "r²SCAN": {"crystal's_gap": 0.42, "in_the_perfect_crystal": {"+1/−1": 0.01, "−1/−2": 0.16, "−2/−3": 0.27}, "window": [0.07, 0.37], "at_the_core": {"+1/−1": 0.29}, "binding_eV_with_the_Fermi_level_at_the_window's_ends": [1.32, 0.56]}, "HSE06": {"crystal's_gap": 0.78, "in_the_perfect_crystal": {"+1/−2": 0.33, "−2/−3": 0.36}, "window": [0.1, 0.68], "at_the_core": {"+1/−1": 0.51}, "binding_eV_with_the_Fermi_level_at_the_window's_ends": [1.55, 0.51]}}, "by_place": {"about": "r²SCAN's binding at each unlike place that it relaxed, with the charge +1 there and in the perfect crystal.", "columns": ["x from the core's middle (Å)", "y", "the clean site's volume (% over the crystal's)", "nearest atoms", "binding (eV)"], "rows": [[0.8, -0.7, 2.6, "2 Ga at 2.25–2.37 Å from the defect's middle", 1.45], [-0.8, -0.7, 2.7, "2 Ga at 2.27–2.35 Å from the defect's middle", 1.44], [0.8, -0.7, 2.6, "2 Ga at 2.03–2.13 Å from the defect's middle", 1.37], [12.4, 9.9, 0.2, "2 Ga at 2.08–2.10 Å from the defect's middle", -0.05, "between the dislocations"]]}, "structures_in_r²SCAN": {"about": "Of the main states. Atoms are given in Å from the middle of the defect, with z along the line, and at the core y normal to {111}. The crystal's nearest neighbours are 2.66 Å apart.", "clean_core": {"period_ang": 8.67, "in_8.67_ang_of_line": {"rings_of_3_4_5_or_7_atoms": {"5": 4, "7": 8}, "atoms_without_their_four_usual_neighbours": {"Ga bonded to 1 Ga and 3 Sb": 4}}, "shortest_and_longest_bonds_ang": {"Ga–Sb": [2.61, 2.79], "Ga–Ga": [2.49, 2.5]}, "least_and_greatest_bond_angle_deg": [91, 135]}, "at_the_core": {"ang_from_the_core's_middle": 1.0, "side": "away from the extra half-plane (stretched)", "clean_site's_Voronoi_volume_percent_over_the_crystal's": 2.6, "clean_site's_neighbours": {"Ga": 4}, "electron's_potential_energy_at_the_clean_site_over_the_far_atoms'_eV": 0.39, "nearest_atoms": "2 Ga at 2.25–2.37 Å from the defect's middle", "ang_off_its_site": 0.01, "host_atoms_that_moved_over_0.3_bonds": 2, "moment_added_to_the_cell_muB": 0.0, "charge_correction_eV": 0.05, "atoms": ["Ga -1.56 0.22 1.60", "Ga -0.79 -2.13 0.65", "Ga 2.91 1.12 0.56", "Ga 0.06 1.32 -3.30", "Sb 0.42 -3.24 -1.62", "Sb -0.74 3.41 -1.83", "Sb 3.60 -0.01 -1.68", "Ga -3.82 0.92 0.69", "Sb -0.72 3.12 2.45", "Sb 0.49 -3.47 2.64", "Ga 3.09 -2.66 -1.68", "Sb 3.38 0.01 2.88", "Ga 2.44 1.14 -3.77", "Sb -1.61 -0.12 4.35", "Sb 2.84 3.70 0.42", "Ga -1.91 4.35 0.46", "Sb -3.31 -3.41 0.54"]}, "in_the_perfect_crystal": {"nearest_atoms": "3 Sb at 2.31–2.32 Å from the defect's middle", "moment_added_to_the_cell_muB": 0.0, "charge_correction_eV": 0.34, "shape": "An atom of the other element has filled the vacancy, which leaves an antisite and a vacancy of that element.", "atoms": ["Sb 1.05 -0.80 1.90", "Sb 1.05 -0.80 -1.90", "Sb -0.06 2.32 0.00", "Ga -2.81 -0.99 0.00", "Ga -3.60 0.00 -2.08", "Ga -3.60 0.00 2.08", "Ga -2.40 -3.40 0.00", "Ga 2.33 3.47 0.00", "Ga 3.58 -0.06 -2.16", "Ga 3.58 -0.06 2.16", "Ga -1.18 3.52 -2.06", "Ga 0.09 -0.06 -4.24", "Ga 0.09 -0.06 4.24", "Ga -1.18 3.52 2.06", "Ga 1.27 -3.41 2.19", "Ga 1.27 -3.41 -2.19"]}}, "notes_on_the_results": {"doubts": ["Our DFT code warned of gap_may_close in HSE06 and the dielectric-dependent r²SCAN hybrid."]}, "run_times": ["r²SCAN relaxation of the host alone in the dipole's cell, with a search for lower electronic states, in our DFT code (576 atoms): 64 s on one H100.", "a search of a defect's sites and shapes, with the learned potential PET-MAD, 2 runs (576 atoms): 175 to 274 s each on 16 vCPUs (AMD EPYC, Intel Xeon).", "r²SCAN relaxation of the defect in the dipole's cell, with a search for lower electronic states, in our DFT code, 26 runs (575 atoms): 62 to 874 s each on one H100.", "relaxations with a learned potential, and not DFT, 21 runs (575 atoms): 3 to 17 s each on one shared H100.", "HSE06 single point of the defect in the dipole's cell, with a search for lower electronic states, in our DFT code, 5 runs (575 atoms): 132 to 163 s each on one H100.", "HSE06 single point of the host alone in the dipole's cell, with a search for lower electronic states, in our DFT code (576 atoms): 132 s on one H100.", "r²SCAN relaxation of carriers that the clean core traps, in the dipole's cell, with a search for lower electronic states, in our DFT code, 2 runs (576 atoms): 65 to 146 s each on one H100.", "HSE06 single point of carriers that the clean core traps, in the dipole's cell, with a search for lower electronic states, in our DFT code (576 atoms): 147 s on one H100.", "dielectric-dependent r²SCAN hybrid single point of the defect in the dipole's cell, with a search for lower electronic states, in our DFT code (575 atoms): 168 s on one H100.", "dielectric-dependent r²SCAN hybrid single point of the host alone in the dipole's cell, with a search for lower electronic states, in our DFT code (576 atoms): 180 s on one H100.", "r²SCAN relaxation of the host alone in the perfect supercell, with a search for lower electronic states, in our DFT code (576 atoms): 57 s on one H100.", "r²SCAN relaxation of the defect in the perfect supercell, with a search for lower electronic states, in our DFT code, 32 runs (575 atoms): 57 to 207 s each on one H100.", "HSE06 single point of the defect in the perfect supercell, with a search for lower electronic states, in our DFT code, 5 runs (575 atoms): 133 to 1,211 s each on one H100.", "HSE06 single point of the host alone in the perfect supercell, with a search for lower electronic states, in our DFT code (576 atoms): 136 s on one H100.", "dielectric-dependent r²SCAN hybrid single point of the defect in the perfect supercell, with a search for lower electronic states, in our DFT code (575 atoms): 178 s on one H100.", "dielectric-dependent r²SCAN hybrid single point of the host alone in the perfect supercell, with a search for lower electronic states, in our DFT code (576 atoms): 161 s on one H100."]}